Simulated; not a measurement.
{"formula": "In5Ga3", "space_group": "Cmmm", "property": "electric field gradients and quadrupole couplings", "method": {"name": "r²SCAN", "program": "dft", "known_error": "In our tests on 74 crystals, 83 quadrupole couplings of various elements lay typically 10% from the measured ones, and within 25% four times in five, though small ones can be far off."}, "notes": ["The gradients are for atoms at rest. Vzz is the tensor's principal value of largest size. A coupling is the size of eQVzz/h, for the isotope's tabulated quadrupole moment Q (Stone, IAEA, INDC(NDS)-0833, 2021). A site's number counts its element's sites in the structure's order.", "Spin–orbit coupling is left out, which can move the gradients at and beside In. In our tests it moved some heavy elements' by next to nothing, and Bi's in Bi₂Se₃ by over half."], "caution": "Some of these results are doubtful; see the notes after them.", "values": {"sites": {"In1": {"Vzz_1e21_V_per_m2": 3.62, "asymmetry": 0.06, "isotope": "115In", "quadrupole_coupling_size_MHz": 67.5, "highest_NQR_line_MHz": 11.2}, "In2": {"Vzz_1e21_V_per_m2": -1.95, "asymmetry": 0.8, "isotope": "115In", "quadrupole_coupling_size_MHz": 36.3, "highest_NQR_line_MHz": 5.73}, "In3": {"Vzz_1e21_V_per_m2": 3.16, "asymmetry": 0.16, "isotope": "115In", "quadrupole_coupling_size_MHz": 59.0, "highest_NQR_line_MHz": 9.81}, "Ga1": {"Vzz_1e21_V_per_m2": 2.8, "asymmetry": 0.25, "Vzz_axis": "along b", "isotope": "69Ga", "quadrupole_coupling_size_MHz": 11.6, "highest_NQR_line_MHz": 5.85}, "Ga2": {"Vzz_1e21_V_per_m2": 2.32, "asymmetry": 0.13, "Vzz_axis": "along b", "isotope": "69Ga", "quadrupole_coupling_size_MHz": 9.6, "highest_NQR_line_MHz": 4.81}}}, "structure": {"cell": {"a": 4.338, "b": 4.711, "c": 18.147}, "sites": [["In", "2a", 0, 0, 0], ["In", "4k", 0, 0, 0.2821], ["In", "4l", 0, 0.5, 0.1413], ["Ga", "2d", 0, 0, 0.5], ["Ga", "4l", 0, 0.5, 0.403]], "relaxed_in": "r²SCAN", "starting_structure": "a calculated one from the Alexandria database"}, "ground_state": {"method": "r²SCAN", "program": "dft", "energy_above_hull_meV_per_atom": 66, "magnetic_order": "none"}, "notes_on_the_results": {"notes": ["By Löwdin's projections, Ga1's p orbital along the axis of Vzz holds 0.56 electrons, and the two across it 0.62 each on average; Ga2's p orbital along the axis of Vzz holds 0.55 electrons, and the two across it 0.60 each on average. These counts move charge from anions to cations, so they compare only between sites with like neighbours, and to about 0.03 electron. In our tests an imbalance of under 0.2 electron followed the gradient poorly.", "At In1, In2 and In3, a coarser mesh of k-points may change the gradient by up to a quarter, or by 0.04 × 10²¹ V/m² where it is small."]}, "run_times": {"this_property": ["r²SCAN single point with electric field gradients, 2 runs (8 atoms): 10 s (1,024 k-points) and 20 s (2,166 k-points) on 16 vCPUs (AMD EPYC).", "r²SCAN single point (8 atoms, 484 k-points): 25 s on 4 vCPUs (AMD EPYC).", "Together these used 9.7 vCPU-minutes."]}}